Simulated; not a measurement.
{"formula": "K3AlF6", "space_group": "I4/m", "property": "relaxed structure and ground state", "method": {"name": "AM05", "program": "VASP 6.6.1", "in_general": "The crystal is relaxed with density functional theory in VASP, a plane-wave PAW code, using AM05, a GGA functional, with spin. DFT starts from a learned potential's guess (PET-MAD or PET-OMat) where that lies near the starting structure, and from the starting structure too where the guess goes far. A few collinear magnetic orders are tried wherever a moment survives, and the relaxation keeps the starting symmetry unless such an order lowers it. All this is at 0 K, for perfectly ordered crystals, without zero-point energy, spin–orbit coupling, a Hubbard U or long-range dispersion forces. VASP gives the energies, forces and stresses, and our own optimiser moves the atoms and the cell, with the stress corrected for the finite cutoff.", "caveats": ["This is β-K₃AlF₆, which is stable only when hot. The form at room temperature is a far larger superstructure, with other rotations of the AlF₆ octahedra."]}, "values": {"volume_Å3_per_atom": 15.65, "density_g_per_cm3": 2.74, "band_gap_eV": 6.59, "least_direct_gap_eV": 6.59, "magnetic_order": "none"}, "structure": {"cell": {"a": 13.45, "c": 8.651}, "sites": [["K", "2a", 0, 0, 0], ["K", "4d", 0, 0.5, 0.25], ["K", "8h", 0.2361, 0.4103, 0], ["K", "16i", 0.1019, 0.2184, 0.2284], ["Al", "2b", 0, 0, 0.5], ["Al", "8h", 0.0938, 0.6976, 0], ["F", "4e", 0, 0, 0.2912], ["F", "8h", 0.0321, 0.3558, 0], ["F", "8h", 0.0368, 0.8195, 0], ["F", "8h", 0.1472, 0.5749, 0], ["F", "8h", 0.2177, 0.7553, 0], ["F", "8h", 0.3777, 0.5628, 0], ["F", "16i", 0.0948, 0.6987, 0.2122]], "relaxed_in": "AM05", "starting_structure": "a calculated one from the Materials Project", "before_relaxation": {"space_group": "I4/m", "cell": {"a": 13.239, "c": 8.56}, "sites": [["K", "2a", 0, 0, 0], ["K", "4d", 0, 0.5, 0.25], ["K", "8h", 0.2368, 0.412, 0], ["K", "16i", 0.1064, 0.2148, 0.226], ["Al", "2b", 0, 0, 0.5], ["Al", "8h", 0.0927, 0.6957, 0], ["F", "4e", 0, 0, 0.2902], ["F", "8h", 0.0385, 0.3467, 0], ["F", "8h", 0.0479, 0.8236, 0], ["F", "8h", 0.1353, 0.5682, 0], ["F", "8h", 0.2222, 0.7432, 0], ["F", "8h", 0.3762, 0.5618, 0], ["F", "16i", 0.0942, 0.6976, 0.2126]]}}, "notes_on_the_results": {"notes": ["Relaxed K₃AlF₆: space group I4/m, 50 atoms in the primitive cell, 15.65 Å³ per atom, 2.74 g/cm³", "Neighbours: K1 has 6 F (4 at 2.48 and 2 at 2.52 Å) [KF₆ octahedron]. K2 has 12 F (4 at 2.94, 4 at 2.98 and 4 at 3.10 Å) [distorted KF₁₂ cuboctahedron]. K3 has 7 F at 2.52 to 2.84 Å [distorted KF₇ pentagonal bipyramid]. K4 has 11 F at 2.73 to 3.31 Å. Al1 and Al2 have 6 F at 1.80 to 1.85 Å [AlF₆ octahedron]. F1 and F4 have 1 Al at 1.80 to 1.81 Å and 5 K (1 at 2.52 and 4 at 2.99 to 3.29 Å). F2 has 1 Al at 1.84 Å and 5 K (1 at 2.84, 2 at 2.86 and 2 at 2.94 Å). F3 and F5 have 1 Al at 1.81 to 1.84 Å and 5 K (3 at 2.48 to 2.77 and 2 at 3.24 to 3.31 Å). F6 has 1 Al at 1.85 Å and 4 K (2 at 2.73, 1 at 2.74 and 1 at 2.80 Å). F7 has 1 Al at 1.84 Å and 5 K (1 at 2.54 and 4 at 2.87 to 3.16 Å). The shortest K–Al distance is 3.48 Å and K–K 3.54 Å.", "Elemental F couldn't be calculated in AM05, so there is no formation energy.", "Magnetism: no moments survive from a start with parallel spins.", "Band gap (AM05): 6.59 eV, direct, at Γ."]}, "run_times": {"this_calculation": ["The learned potential PET-MAD, first guess at the structure, which DFT may not use (50 atoms): 13 s on 4 vCPUs (Intel Xeon).", "VASP, AM05 single point, 2 runs (50 atoms): 5.8 min (3×3×3 k-mesh, spin-polarised, light settings) and 6.5 min (32 k-points) on 32 vCPUs (AMD EPYC).", "The learned potential PET-OMat, finite-difference Hessian to precondition DFT's relaxation (50 atoms): 13 s on 4 vCPUs (Intel Xeon).", "VASP, AM05 relaxation (50 atoms, 3×3×3 k-mesh, 8 steps): 60 min on 32 vCPUs (AMD EPYC).", "VASP, AM05 single point with band energies (50 atoms, 3×3×3 k-mesh, bands at 41 k-points): 12 min on 32 vCPUs (AMD EPYC).", "Together these used 45 vCPU-hours."]}}